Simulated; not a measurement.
{"formula": "CsInCl2", "space_group": "C2/m", "property": "relaxed structure and formation energy", "method": {"name": "r²SCAN+rVV10", "program": "dft"}, "notes": ["The hull is built from a list of measured and predicted phases of these elements, in the same method. Most of those were relaxed by a learned potential and then loosely by DFT, which in a few left the potential's cell as it was.", "A label such as Cl1 counts that element's sites, in the structure's order.", "The formation energy is relative to bcc Cs, fcc In and Cl₂ molecules.", "Our list of phases has no other structure of this formula, so none was compared.", "The gap of a halide in r²SCAN+rVV10 is typically 25 to 35% too narrow, by our tests."], "values": {"formation_energy_eV_per_atom": -1.643, "energy_above_hull_meV_per_atom": 86, "cohesive_energy_eV_per_atom": 3.16, "band_gap_eV": 2.98, "gap_is_direct": false, "least_direct_gap_eV": 2.99, "density_g_per_cm3": 3.74, "volume_Å3_per_atom": 35.39, "magnetic_order": "none", "dimensions_of_bonding": 3, "is_polar": false, "nearest_neighbours_Å": {"In–Cl": 2.67, "Cs–Cl": 3.36}, "neighbours": {"Cs": "6 Cl at 3.36 to 3.51 Å", "In": "4 Cl (1 at 2.67, 1 at 2.84 and 2 at 3.18 Å) [InCl₄, all to one side, with angles of 83, 88 and 161°; 1 more Cl at 3.74 Å]", "Cl1": "3 In (1 at 2.84 and 2 at 3.18 Å) and 3 Cs (1 at 3.48, 1 at 3.50 and 1 at 3.51 Å)", "Cl2": "1 In at 2.67 Å and 3 Cs (2 at 3.36 and 1 at 3.39 Å)"}, "lowest_mixture_of_other_formulas": [{"formula": "Cs3InCl6", "space_group": "Pbcm", "share_of_atoms": 0.833, "formation_energy_eV_per_atom": -2.076, "structure_is_by_analogy": true}, {"formula": "In", "share_of_atoms": 0.167}], "energy_above_that_mixture_meV_per_atom": 86}, "structure": {"cell": {"a": 15.071, "b": 6.263, "c": 6.882, "beta": 119.35}, "sites": [["Cs", "4i", 0.1096, 0, 0.3799], ["In", "4i", 0.3725, 0, 0.1551], ["Cl", "4i", 0.1563, 0, 0.9283], ["Cl", "4i", 0.3618, 0, 0.7568]], "relaxed_in": "r²SCAN+rVV10", "before_relaxation": {"source": "a calculated one from the Alexandria database", "space_group": "C2/m", "cell": {"a": 15.305, "b": 6.676, "c": 7.075, "beta": 117.45}, "sites": [["Cs", "4i", 0.1177, 0, 0.3697], ["In", "4i", 0.3643, 0, 0.1147], ["Cl", "4i", 0.1452, 0, 0.8963], ["Cl", "4i", 0.3664, 0, 0.7262]]}}, "notes_on_the_results": {"notes": ["DFT reaches this structure both by itself and after a learned potential has taken the relaxation's first steps. No distortion of lower symmetry was looked for, except any that an order of spins or orbitals brings, so the crystal may be unstable against one.", "Through its 4 Cl, In shares edges with 2 In, and corners with 2 In (In–Cl–In 161°). That count leaves out Cs.", "No moments survive from a start with parallel spins.", "The band gap is indirect, from a point near k = (0.98, 0.48, −0.48) to a point near k = (0.98, 0.42, −0.48). At their nearest, the two edges' k-points lie 0.06 Å⁻¹ apart. The least direct gap lies at a point near k = (1, 0.43, −0.5). Here k is in the reciprocal axes of the conventional cell."], "on_the_method": {"known_error": "On compounds with a large volume per atom in our tests, it missed measured formation enthalpies by 0.06 eV per atom and volumes by 1.7% on average. Its competing phases and elements may have used any of our builds. Put on one zero, their energies agreed within 0.13 meV per atom in nine of ten, but about one magnetic run in fifty ended in another state."}}, "run_times": {"relaxation_and_ground_state": ["The learned potential PET-MAD, first guess at the structure, which DFT may not use (8 atoms): 12 s on 4 vCPUs (AMD EPYC).", "r²SCAN+rVV10 single point, 2 runs (8 atoms, 32 k-points, spin-polarised): 13 to 14 s each on 4 vCPUs (Intel Xeon).", "r²SCAN+rVV10 relaxation, 3 runs (8 atoms): from 9 s (30 k-points, 2 steps) to 26 s (32 k-points, 9 steps) on 4 vCPUs (Intel Xeon), summing to 53 s.", "r²SCAN+rVV10 relaxation (8 atoms, 128 k-points, 2 steps): 11 s on 16 vCPUs (Intel Xeon).", "r²SCAN+rVV10 single point with band energies (8 atoms, 32 k-points, bands at 86 k-points): 7 s on 16 vCPUs (Intel Xeon).", "r²SCAN+rVV10 single point with band energies, 2 runs (8 atoms, 32 k-points): 14 s (bands at 48 k-points) and 14 s (bands at 30 k-points) on 4 vCPUs (Intel Xeon).", "Together these used 13 vCPU-minutes."]}}